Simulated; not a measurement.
{"formula": "HfZnAl", "space_group": "P-6m2", "property": "plasma frequency and Fermi velocity", "method": {"name": "r²SCAN", "program": "The DFT code and BoltzTraP2 26.3.1", "known_error": "In our tests on 28 metals, its plasma frequencies missed the measured ones by 13% in the median and were mostly too high, most of all in the magnets Fe and FeSn, at 1.7 and 2.6 times the measured."}, "notes": ["BoltzTraP2 interpolated the bands from 297 irreducible k-points. The sums over the Fermi surface are at 300 K, without spin–orbit coupling. The plasma frequency is Drude's, unscreened. All electrons are taken to have one mean free path λ, which isn't calculated. Correlations that make electrons heavier are left out."], "caution": "The crystal's structure or ground state is in some doubt; see the notes after the results.", "values": {"plasma_frequency_eV": 4.31, "rms_fermi_velocity_1e5_m_per_s": 6.31, "resistivity_times_mean_free_path_1e-16_ohm_m2": 17.2, "lowest_plasma_frequency_eV": 3.23, "highest_plasma_frequency_eV": 5.91, "resistivity_times_mean_free_path_along_best_axis_1e-16_ohm_m2": 9.68, "resistivity_times_mean_free_path_along_worst_axis_1e-16_ohm_m2": 28.0}, "structure": {"cell": {"a": 4.311, "c": 3.146}, "sites": [["Hf", "1a", 0, 0, 0], ["Zn", "1d", "1/3", "2/3", 0.5], ["Al", "1f", "2/3", "1/3", 0.5]], "relaxed_in": "r²SCAN", "starting_structure": "a calculated one from the Alexandria database"}, "ground_state": {"method": "r²SCAN", "program": "dft", "energy_above_hull_meV_per_atom": 18, "magnetic_order": "none"}, "notes_on_the_results": {"notes": ["The plasma frequency is 3.23 eV in the ab plane and 5.91 along c, with a root mean square of 4.31. On their own k-mesh, these sums have 0.30 states per eV and atom at the Fermi level.", "The resistivity times λ is 28.0 × 10⁻¹⁶ Ω m² in the ab plane and 9.68 along c, with a harmonic mean of 17.2.", "The remaining notes are on the crystal's structure and ground state.", "The crystal lies 18 meV per atom above another structure of this formula, one from the Materials Project in space group Imma."]}, "run_times": {"this_property": ["r²SCAN single point with band energies, 3 runs (3 atoms, 1,053 k-points): from 10 s (bands at 128 k-points) to 11 s (bands at 320 k-points) on 4 vCPUs (AMD EPYC), summing to 31 s.", "BoltzTraP2, band interpolation and Boltzmann transport, 2 runs (3 atoms, 3 bands): 7 s (128 irreducible k-points) and 9 s (297 irreducible k-points) on 4 vCPUs (AMD EPYC).", "Together these used 3.1 vCPU-minutes."]}}